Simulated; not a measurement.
{"formula": "Ho4NiGa12", "space_group": "Im-3m", "property": "orbital make-up of the electronic states", "method": {"name": "r²SCAN, with Löwdin's projections of the states", "program": "our DFT code", "known_error": "In our tests on 61 crystals, our DFT code and VASP agreed within 0.05 eV on a centre and 1 point on a share nine times in ten, but another choice of orbitals often changes a share by 10 to 60% of itself, and typically moves a centre by 0.1 eV, or by 0.3 for an early metal's d and 0.7 for a metal's p."}, "notes": ["Our DFT code projects the states on free atoms' orbitals, made orthogonal by Löwdin's method, and our own script averages over energy, so counts and shares are approximate.", "A shell's centre is the mean energy of the middle 80% of its filled states, over all its element's atoms, and its marks are the means around their 10% and 90% points. Its count includes its share of the bonds, so a formally empty shell has one too.", "Energies are from the Fermi level, and states are counted down to −12 eV, or −17 for Ho 5d, Ga 4s and Ga 4p. A shell may have gaps between its marks, so its centre is a mean and needn't be a level. Weight in a distant band can pull a mark far out, and the centre too.", "Densities of states are of both spins, and are converged to about 5%, except beside narrow peaks and in dips. Those at the Fermi level are averaged over about 0.1 eV, so beside a steep edge they take in its tail.", "The rest of the states lies in shells that aren't named, such as most elements' outer s, or in no orbital, as between the atoms. Most metals' empty p shells aren't projected on, so their neighbours' counts and shares take in part of that weight.", "The d shell of Ho is wide enough to take in part of the neighbours' states, so its weight in the filled states and at the Fermi level can be too high.", "The remaining notes are on the crystal's structure and ground state.", "Ho is calculated as trivalent, with its 4f electrons held in the core, so their moment and levels are left out. Its PAW file is pslibrary's, regenerated with an added f projector that was set by agreement with VASP."], "values": {"filled_shells": {"Ho 5d": {"electrons_per_atom": 2.4, "centre_eV": -2.93, "lower_mark_eV": -7.1, "upper_mark_eV": -0.7}, "Ni 3d": {"electrons_per_atom": 8.9, "centre_eV": -2.39, "lower_mark_eV": -3.5, "upper_mark_eV": -1.3}, "Ga 4s": {"electrons_per_atom": 1.1, "centre_eV": -6.49, "lower_mark_eV": -9.9, "upper_mark_eV": -2.5}, "Ga 4p": {"electrons_per_atom": 2.0, "centre_eV": -3.56, "lower_mark_eV": -8.4, "upper_mark_eV": -0.9}}, "states_at_the_fermi_level_per_eV_per_atom": 0.17, "mean_states_per_eV_per_atom_in_ranges_from_the_fermi_level": {"−1.5 to 0 eV": 0.38, "−0.3 to 0 eV": 0.21, "0 to 0.3 eV": 0.26, "0 to 1.5 eV": 0.35}, "shares_at_the_fermi_level_percent": {"Ga 4p": 42, "Ho 5d": 27, "Ga 4s": 21, "Ni 3d": 6, "the rest": 4}, "states_at_the_fermi_level_per_eV_per_atom_of_its_element": {"Ho 5d": 0.19, "Ni 3d": 0.17, "Ga 4s": 0.05, "Ga 4p": 0.099}}, "structure": {"cell": {"a": 8.475}, "sites": [["Ho", "8c", 0.25, 0.25, 0.25], ["Ni", "2a", 0, 0, 0], ["Ga", "12d", 0.25, 0, 0.5], ["Ga", "12e", 0.2878, 0, 0]], "relaxed_in": "r²SCAN", "starting_structure": "a calculated one from the Materials Project"}, "ground_state": {"method": "r²SCAN", "program": "our DFT code", "energy_above_hull_meV_per_atom": 4, "magnetic_order_without_4f_moments": "none"}, "notes_on_the_results": {"notes": ["Within 1.5 eV of the Fermi level the density of states, per eV and atom and averaged over about 0.1 eV, is highest (0.58) at −1.15 eV. Within 1.5 eV of the Fermi level it is lowest (0.15) at −0.05 eV."]}, "run_times": {"this_property": ["Our DFT code, r²SCAN single point with density of states (17 atoms, 6×6×6 k-mesh, 11×11×11 k-mesh for the density of states): 23 s on 16 vCPUs (AMD EPYC)."]}}